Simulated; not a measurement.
{"material": "amorphous SiO₂/largely crystalline HfO₂ with an oxide layer of 75% Li and 25% Dy", "family": "dipole layers between amorphous silica and largely crystalline hafnia", "design": {"dopant": "Li", "codopant": "Dy", "share": 25}, "added_cations_1e14_per_cm2": {"Dy": 1.81, "Li": 5.44}, "method": "Learned potentials made this structure. NEP89 quenched the two films, and PET-MAD relaxed them, and then, with every mass set to 25 u, melted the middle of the stack at 5000 K, held it at 3200 K for 4.5 ps, cooled it to 1400 K in 9 ps and then to 100 K, and relaxed it. r²SCAN in our DFT code at 500 eV (PAW, Γ point, dipole correction) then relaxed it for up to 12 steps, towards 0.12 eV/Å. Atoms tagged 0 stayed where the potentials put them, and those tagged 2 moved as one body. The undoped stacks' and crystalline oxides' values were calculated beforehand in our DFT code, with the same PAW files. A threshold shift is the vacuum step of a blank, which is the same stack with a layer of HfO₂, less this stack's. The learned potential is poor for open 4f shells, so it melted Y in place of Dy, and only the DFT relaxation tells the two apart. There Dy is trivalent, with its 4f electrons held in the core, so their levels are left out of the gap.", "check_against_measurements": "This method missed its check: for six elements, differences between mean shifts were 0.32 V off, where 0.25 was allowed and predicting no change gives 0.44. That supports a large change's direction, and not its size. The other quantities are unchecked. Measured with Dy alone, in other stacks: about −0.25 V from a 1 nm cap, of which an unknown share reached the interface (Van Elshocht et al., Journal of Vacuum Science and Technology B 27, 209, 2009). No measured shift was compared for Li.", "limits": "There is no silicon channel, gate metal or fixed charge, and the layer was put at the interface by hand. The potentials have no explicit long-range electrostatics. PET-MAD's energies favour large dipoles more than r²SCAN's do, so it probably exaggerates differences between layers. The slab's free faces can set its gap. The melt's height is fixed by an assumed volume for each oxide, which the added thickness mostly repeats.", "note": "This is one small glass. Its step scatters from glass to glass by 0.6 to 1.2 V, depending on the layer, so only the mean of many is a prediction. A state's shares are as our DFT code divides it among the atoms, and another division would give other shares.", "caution": "Some of these results are doubtful; see the notes after them.", "zero_of_the_shifts": "The blank only adds HfO₂ to HfO₂, which should shift nothing, yet its vacuum step lies 0.26 ± 0.05 V from that of the stack with no layer, for an unknown cause. So the zero of these shifts is unsure by about that much, and those from the blank were mostly more negative than the measured ones.", "threshold_shift_of_all_cells_V": {"mean": -0.707, "standard_error": 0.075, "cells": 128, "mean_from_the_stack_with_no_layer": -0.443}, "r2SCAN": {"vacuum_step_hafnia_less_silica_eV": -2.009, "slab_gap_eV": 3.918, "highest_filled_state_shares": {"O": 0.93, "Si": 0.0, "Hf": 0.01, "Dy": 0.05, "Li": 0.02}, "lowest_empty_state_shares": {"O": 0.41, "Si": 0.0, "Hf": 0.59, "Dy": 0.0, "Li": 0.0}, "threshold_shift_V": 0.516, "largest_force_left_eV_per_angstrom": 0.692, "dopants": {"Dy": {"effective_coordination_number": 6.07, "oxygen_bond_angstrom": 2.287, "share_of_its_oxygens_on_Si": 0.33, "share_of_its_oxygens_on_Hf": 0.83}, "Li": {"effective_coordination_number": 3.53, "oxygen_bond_angstrom": 1.998, "share_of_its_oxygens_on_Si": 0.43, "share_of_its_oxygens_on_Hf": 0.62}}, "Si_O_Si_bridges": 42, "oxygens_on_one_Si": 12, "O_O_bonds": 0}, "HSE06_on_that_structure": {"vacuum_step_hafnia_less_silica_eV": -2.135, "slab_gap_eV": 4.862}, "structure_from_the_learned_potentials": {"cell_angstrom": [10.5, 10.5, 28.0], "elements": "O Si Si O O Si Si O O Si O O Si O O O O O Si O O O O O O O O O Si O O Si O O O Si Si O O O Si O O O Si O O Si O O Si Si Si O Si O O O O Si O O Si Si Si O Si Si O O O O Hf Hf O Hf Hf O O O Hf Hf O O O O O O O O O O Hf O O O Hf Hf Hf O O O O O O Hf O Hf O O O O O O O O O Hf Hf Hf O O O Hf O O O Hf O O Hf Hf Hf O O Hf O O Hf O O Hf O Hf O O Dy Li Li Li O Dy Li Li O O O Li", "tags": "10001011111010010011000010101010111011110000100001011100011010100010011012111211221212221212222112122111222112121122222121111112121121222211112211111111111111", "positions_angstrom": [[0.176, 0.281, 9.926], [2.773, 7.508, 6.195], [5.548, 6.995, 6.999], [3.584, 1.217, 7.94], [2.562, 1.673, 10.573], [3.217, 6.475, 8.705], [10.431, 4.522, 10.547], [4.214, 2.558, 12.696], [3.943, 9.95, 9.947], [4.616, 9.874, 15.203], [8.161, 2.544, 9.325], [2.497, 7.604, 7.794], [0.834, 1.533, 10.747], [8.548, 8.969, 6.037], [0.393, 4.509, 6.774], [0.295, 9.641, 14.001], [6.854, 7.806, 7.511], [10.115, 5.268, 9.137], [3.833, 0.928, 9.515], [5.455, 0.64, 14.71], [9.142, 8.653, 8.607], [6.147, 5.694, 6.237], [2.276, 0.732, 5.808], [8.913, 0.657, 7.574], [1.842, 3.691, 12.199], [10.33, 0.14, 5.43], [0.393, 2.979, 10.143], [8.212, 4.478, 7.481], [10.035, 0.407, 13.403], [4.796, 1.503, 5.658], [9.014, 4.204, 11.314], [2.027, 4.667, 6.727], [2.894, 6.784, 10.245], [8.704, 10.338, 12.589], [5.116, 1.91, 9.868], [0.05, 9.358, 9.028], [5.262, 3.535, 9.654], [0.399, 1.276, 12.307], [3.448, 6.944, 14.664], [1.793, 7.808, 12.405], [6.69, 4.342, 6.938], [7.545, 0.778, 5.314], [4.416, 7.71, 6.043], [2.776, 3.269, 6.318], [7.555, 0.378, 11.527], [5.593, 3.934, 8.08], [2.401, 5.958, 5.759], [9.656, 5.201, 7.589], [9.346, 6.672, 6.978], [7.591, 1.992, 11.789], [8.824, 0.057, 6.042], [3.178, 3.14, 11.623], [1.473, 7.168, 10.968], [0.707, 8.234, 10.001], [1.202, 10.078, 6.135], [2.55, 5.073, 8.215], [4.798, 6.534, 8.359], [0.641, 5.794, 11.266], [3.888, 4.017, 10.392], [6.364, 1.635, 6.071], [6.492, 4.092, 10.554], [6.475, 1.238, 7.653], [7.842, 3.239, 10.777], [3.366, 1.736, 6.424], [7.773, 1.135, 8.636], [0.888, 9.844, 7.725], [4.981, 7.114, 15.143], [8.456, 7.984, 7.303], [6.737, 3.186, 5.826], [6.039, 5.935, 15.098], [7.672, 0.11, 9.911], [1.851, 8.677, 5.542], [4.49, 3.172, 18.526], [4.591, 2.146, 22.26], [0.818, 7.048, 15.562], [8.116, 3.254, 18.581], [1.166, 8.84, 18.502], [2.84, 0.997, 22.685], [2.608, 7.429, 18.252], [5.518, 8.579, 14.645], [2.837, 10.063, 21.157], [6.343, 10.061, 21.155], [10.18, 7.389, 18.308], [4.59, 3.398, 20.679], [4.756, 1.872, 16.936], [6.342, 8.689, 22.625], [9.84, 8.688, 22.637], [8.101, 8.65, 20.674], [6.818, 3.258, 14.404], [2.838, 6.25, 22.686], [6.205, 9.85, 18.997], [4.59, 0.674, 20.87], [9.838, 4.808, 21.161], [8.09, 5.926, 20.866], [6.341, 0.996, 22.684], [0.894, 4.906, 17.296], [8.222, 8.312, 18.454], [4.59, 7.396, 22.257], [9.887, 5.928, 16.416], [1.082, 8.65, 20.674], [8.092, 3.4, 20.677], [9.761, 9.902, 18.943], [6.512, 4.608, 18.987], [4.718, 9.775, 16.865], [1.089, 0.677, 20.868], [2.837, 4.809, 21.164], [4.589, 5.923, 20.871], [1.121, 3.378, 18.618], [2.676, 2.183, 18.418], [6.342, 3.438, 22.632], [0.964, 10.057, 16.926], [8.092, 0.677, 20.865], [6.369, 2.072, 18.882], [3.097, 9.736, 14.75], [1.089, 3.399, 20.681], [2.836, 8.689, 22.625], [6.34, 6.248, 22.684], [8.092, 2.144, 22.259], [6.34, 4.81, 21.161], [6.435, 5.808, 17.25], [4.591, 8.648, 20.674], [7.947, 1.843, 16.849], [2.806, 4.01, 15.18], [6.307, 0.674, 17.445], [8.012, 9.775, 17.022], [10.087, 2.1, 18.087], [9.756, 4.456, 19.144], [8.092, 7.396, 22.257], [9.57, 1.3, 14.751], [9.836, 3.436, 22.635], [9.692, 0.45, 17.04], [1.753, 8.303, 14.28], [1.087, 7.397, 22.258], [4.775, 7.158, 16.813], [9.837, 6.244, 22.686], [9.84, 10.058, 21.159], [9.84, 0.993, 22.686], [1.088, 5.925, 20.87], [4.527, 8.439, 18.509], [6.379, 7.331, 18.683], [2.949, 9.83, 19.037], [8.468, 3.124, 15.216], [2.84, 3.439, 22.636], [1.089, 2.143, 22.263], [4.791, 4.489, 17.04], [8.092, 4.414, 16.884], [4.692, 3.03, 14.925], [5.185, 9.149, 10.86], [6.864, 9.656, 13.752], [2.99, 0.606, 17.517], [6.242, 10.14, 12.046], [2.843, 5.623, 16.513], [1.171, 6.153, 18.91], [5.196, 1.031, 12.743], [2.826, 4.641, 19.054], [8.147, 6.976, 16.862], [9.786, 4.611, 14.911], [1.397, 4.076, 13.937]]}, "structure_after_r2SCAN": {"cell_angstrom": [10.5, 10.5, 28.0], "elements": "O Si Si O O Si Si O O Si O O Si O O O O O Si O O O O O O O O O Si O O Si O O O Si Si O O O Si O O O Si O O Si O O Si Si Si O Si O O O O Si O O Si Si Si O Si Si O O O O Hf Hf O Hf Hf O O O Hf Hf O O O O O O O O O O Hf O O O Hf Hf Hf O O O O O O Hf O Hf O O O O O O O O O Hf Hf Hf O O O Hf O O O Hf O O Hf Hf Hf O O Hf O O Hf O O Hf O Hf O O Dy Li Li Li O Dy Li Li O O O Li", "tags": "10001011111010010011000010101010111011110000100001011100011010100010011012111211221212221212222112122111222112121122222121111112121121222211112211111111111111", "positions_angstrom": [[0.107, 0.24, 9.921], [2.773, 7.508, 6.195], [5.548, 6.995, 6.999], [3.584, 1.217, 7.94], [2.496, 1.787, 10.454], [3.217, 6.475, 8.705], [10.632, 4.486, 10.549], [3.882, 2.842, 12.578], [3.838, 10.002, 9.996], [4.609, 10.025, 14.788], [8.153, 2.55, 9.291], [2.497, 7.604, 7.794], [0.741, 1.59, 10.529], [8.548, 8.969, 6.037], [0.393, 4.509, 6.774], [0.205, 9.956, 13.869], [6.854, 7.806, 7.511], [10.115, 5.268, 9.137], [3.825, 0.962, 9.509], [5.744, 0.644, 14.657], [9.142, 8.653, 8.607], [6.147, 5.694, 6.237], [2.276, 0.732, 5.808], [8.913, 0.657, 7.574], [1.566, 4.0, 11.578], [10.33, 0.14, 5.43], [0.292, 2.927, 9.773], [8.212, 4.478, 7.481], [9.932, 0.649, 13.172], [4.796, 1.503, 5.658], [9.168, 4.098, 11.318], [2.027, 4.667, 6.727], [2.847, 6.739, 10.254], [8.656, 10.396, 12.445], [5.089, 1.955, 9.916], [0.05, 9.358, 9.028], [5.3, 3.569, 9.638], [0.308, 1.522, 12.117], [3.211, 7.244, 14.396], [1.736, 8.06, 12.248], [6.69, 4.342, 6.938], [7.545, 0.778, 5.314], [4.416, 7.71, 6.043], [2.776, 3.269, 6.318], [7.458, 0.416, 11.447], [5.593, 3.934, 8.08], [2.401, 5.958, 5.759], [9.656, 5.201, 7.589], [9.346, 6.672, 6.978], [7.536, 2.038, 11.714], [8.824, 0.057, 6.042], [2.99, 3.27, 11.325], [1.424, 7.222, 10.916], [0.754, 8.238, 9.888], [1.202, 10.078, 6.135], [2.55, 5.073, 8.215], [4.798, 6.534, 8.359], [0.449, 5.998, 11.289], [3.897, 4.121, 10.249], [6.364, 1.635, 6.071], [6.539, 4.128, 10.536], [6.475, 1.238, 7.653], [7.917, 3.286, 10.721], [3.366, 1.736, 6.424], [7.773, 1.135, 8.636], [0.888, 9.844, 7.725], [4.762, 7.255, 14.778], [8.456, 7.984, 7.303], [6.737, 3.186, 5.826], [5.61, 5.903, 14.683], [7.608, 0.097, 9.87], [1.851, 8.677, 5.542], [4.204, 3.335, 18.08], [4.358, 2.374, 21.801], [0.626, 7.338, 15.242], [7.884, 3.453, 18.122], [0.942, 9.098, 18.063], [2.607, 1.226, 22.225], [2.381, 7.679, 17.839], [5.428, 8.652, 14.272], [2.605, 10.292, 20.698], [6.11, 10.29, 20.696], [9.927, 7.648, 17.858], [4.357, 3.627, 20.219], [4.489, 2.156, 16.378], [6.11, 8.918, 22.166], [9.608, 8.917, 22.177], [7.868, 8.879, 20.214], [6.572, 3.331, 13.878], [2.605, 6.479, 22.226], [6.023, 10.089, 18.493], [4.358, 0.903, 20.41], [9.605, 5.037, 20.702], [7.857, 6.155, 20.406], [6.108, 1.226, 22.224], [0.61, 5.143, 16.857], [7.966, 8.588, 17.996], [4.357, 7.625, 21.798], [9.652, 6.213, 15.972], [0.849, 8.879, 20.214], [7.86, 3.629, 20.217], [9.54, 10.146, 18.49], [6.315, 4.849, 18.57], [4.458, 9.955, 16.442], [0.856, 0.906, 20.409], [2.604, 5.038, 20.704], [4.356, 6.152, 20.411], [0.858, 3.614, 18.169], [2.402, 2.394, 17.916], [6.109, 3.667, 22.172], [0.81, 10.347, 16.51], [7.859, 0.906, 20.406], [6.097, 2.325, 18.342], [3.141, 10.055, 14.196], [0.856, 3.628, 20.222], [2.603, 8.918, 22.166], [6.107, 6.477, 22.225], [7.859, 2.373, 21.8], [6.107, 5.039, 20.701], [6.215, 6.021, 16.919], [4.358, 8.878, 20.214], [7.749, 2.078, 16.396], [2.494, 4.506, 14.686], [6.071, 0.921, 16.861], [7.844, 9.999, 16.517], [9.837, 2.335, 17.672], [9.509, 4.699, 18.69], [7.859, 7.625, 21.797], [9.414, 1.605, 14.436], [9.603, 3.665, 22.176], [9.494, 0.698, 16.58], [1.66, 8.646, 14.052], [0.854, 7.626, 21.799], [4.62, 7.362, 16.441], [9.604, 6.473, 22.226], [9.608, 10.287, 20.7], [9.607, 1.222, 22.227], [0.855, 6.154, 20.41], [4.329, 8.693, 18.085], [6.169, 7.554, 18.32], [2.725, 10.075, 18.593], [8.207, 3.38, 14.767], [2.607, 3.668, 22.177], [0.856, 2.372, 21.804], [4.487, 4.755, 16.709], [7.797, 4.625, 16.43], [4.434, 3.69, 14.617], [4.809, 9.322, 11.299], [6.948, 9.84, 13.765], [2.708, 0.822, 16.95], [6.108, 10.388, 12.083], [2.556, 5.949, 16.224], [0.819, 6.408, 18.492], [5.744, 1.9, 12.681], [2.558, 4.862, 18.597], [7.864, 7.21, 16.414], [9.514, 4.902, 14.474], [1.072, 4.67, 13.44]]}, "notes_on_the_results": {"known_limit": "Where our DFT code holds a lanthanide's 4f shell in the core, it uses pslibrary's PAW files with an added f projector. That projector was set by agreement with VASP, so a repeat in VASP isn't wholly independent. "}, "run_times": ["melt and quench of 2 cells with the learned potential PET-MAD, 64 runs (158 atoms): 2,567 to 4,824 s each on 4 vCPUs (AMD EPYC, Intel Xeon).", "r²SCAN relaxation in our DFT code, 128 runs (158 atoms): 110 to 700 s each on 16 vCPUs (AMD EPYC, Intel Xeon).", "HSE06 single point in our DFT code, 4 runs (158 atoms): 462 to 659 s each on 16 vCPUs (AMD EPYC)."]}